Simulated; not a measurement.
{"formula": "BiAlO4", "space_group": "Cmmm", "property": "band gap under pressure", "method": {"name": "r²SCAN, from cells of slightly less and more volume with the shape and atoms relaxed, at 0 K", "program": "dft", "known_error": "In our tests of r²SCAN on nine mostly stiff crystals without moments, the gap's dE/d ln V was on average 1.0 eV from the measured one and its dE/dP 7 meV per GPa, though a soft crystal's error per GPa can be many times that."}, "notes": ["The slopes leave out spin–orbit coupling, which can change them."], "caution": "The crystal's structure or ground state is in some doubt; see the notes after the results.", "values": {"gap_slope_with_pressure_meV_per_GPa": 44.6, "gap_slope_with_log_volume_eV": -8.59, "least_direct_gap_slope_with_log_volume_eV": -8.59, "hydrostatic_bulk_modulus_GPa": 193}, "structure": {"cell": {"a": 6.465, "b": 6.555, "c": 3.16}, "sites": [["Bi", "2a", 0, 0, 0], ["Al", "2c", 0.5, 0, 0.5], ["O", "4g", 0.3194, 0, 0], ["O", "4j", 0, 0.2118, 0.5]], "relaxed_in": "r²SCAN", "starting_structure": "a calculated one from the Alexandria database"}, "ground_state": {"method": "r²SCAN", "program": "dft", "energy_above_hull_meV_per_atom": 104, "band_gap_eV": 0.44, "band_gap_with_spin_orbit_eV": 0.49, "magnetic_order": "none"}, "notes_on_the_results": {"notes": ["With 2% less and more volume (steps of 0.02 in ln V), and the shape and atoms relaxed, the pressure changes by +4.04 and −3.67 GPa, which is a bulk modulus of 193 GPa. Each 1% of volume changes a by 0.35%, b by 0.42% and c by 0.22%.", "The r²SCAN gap changes by +176 meV when squeezed and by −168 meV when stretched, so dE/d ln V is −8.59 eV and dE/dP is 44.6 meV per GPa.", "The gap stays direct, so the least direct gap has nearly the same slope.", "The remaining notes are on the crystal's structure and ground state.", "In r²SCAN, a gap as narrow as this crystal's is often half the real one, or less."]}, "run_times": {"this_property": ["r²SCAN relaxation in a fixed cell, 6 runs (6 atoms, 512 k-points): from 7 s (1 step) to 22 s (3 steps) on 4 vCPUs, summing to 64 s.", "r²SCAN single point with band energies, 3 runs (6 atoms): from 8 s to 9 s (both of those: 320 k-points, bands at 85 k-points) on 4 vCPUs, summing to 25 s.", "Together these used 5.9 vCPU-minutes."]}}